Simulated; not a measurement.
{"formula": "NiAuAs4", "space_group": "P2_1/c", "property": "relaxed structure and formation energy", "method": {"name": "r²SCAN", "program": "our DFT code", "known_error": "On compounds other than oxides and halides in our tests, it missed measured formation enthalpies by 0.06 eV per atom and volumes by 1.6% on average. Its competing phases and elements may have used any of our builds. Put on one zero, their energies agreed within 0.13 meV per atom in nine of ten, but about one magnetic run in fifty ended in another state."}, "notes": ["A learned potential took the relaxation's first steps, and DFT finished it. No distortion of lower symmetry was looked for, except any that an order of spins or orbitals brings, so the crystal may be unstable against one.", "The values with spin–orbit coupling rest on a further run, with no atom moved. All the others leave it out. In our tests on six compounds, our DFT code and VASP differed by 0.01 eV per atom on average in the coupling's effect on the formation energy.", "The hull is built from a list of measured and predicted phases of these elements, in the same method. Most of those were relaxed by a learned potential and then loosely by DFT, which in a few left the potential's cell as it was.", "In our tests the cohesive energies of 22 transition metals missed by 0.4 eV per atom on average, and a compound carries its elements' errors in proportion.", "The states at the Fermi level are averaged over about 0.1 eV.", "A label such as As1 counts that element's sites, in the structure's order.", "The formation energy is relative to ferromagnetic fcc Ni, fcc Au and black As (not its usual form).", "Our list of phases has no other structure of this formula, so none was compared."], "structure": {"cell": {"a": 5.999, "b": 5.982, "c": 5.987, "beta": 90.22}, "sites": [["Ni", "2a", 0, 0, 0], ["Au", "2d", 0.5, 0, 0.5], ["As", "4e", 0.1009, 0.1271, 0.6277], ["As", "4e", 0.3653, 0.6075, 0.6071]], "relaxed_in": "r²SCAN", "before_relaxation": {"source": "a guess, made by putting other elements into another crystal's structure, and relaxing or resizing it with learned potentials", "space_group": "P2_1/c", "cell": {"a": 6, "b": 5.974, "c": 5.981, "beta": 90.14}, "sites": [["Ni", "2a", 0, 0, 0], ["Au", "2d", 0.5, 0, 0.5], ["As", "4e", 0.1013, 0.1275, 0.6272], ["As", "4e", 0.3646, 0.6064, 0.607]]}}, "values": {"formation_energy_eV_per_atom": -0.129, "energy_above_hull_meV_per_atom": 30, "cohesive_energy_eV_per_atom": 3.39, "band_gap_eV": 0.0, "states_at_fermi_level_per_eV_per_atom": 0.44, "unenhanced_sommerfeld_coefficient_mJ_per_K2_per_mol_of_atoms": 1.04, "density_g_per_cm3": 8.58, "volume_Å3_per_atom": 17.91, "magnetic_order": "none", "formation_energy_with_spin_orbit_eV_per_atom": -0.142, "band_gap_with_spin_orbit_eV": 0.0, "states_at_fermi_level_with_spin_orbit_per_eV_per_atom": 0.45, "dimensions_of_bonding": 3, "is_polar": false, "nearest_neighbours_Å": {"Ni–As": 2.37, "Au–As": 2.57}, "neighbours": {"Ni": "6 As (2 at 2.37 and 4 at 2.43 Å) [NiAs₆ octahedron, angles 84 to 96°]", "Au": "6 As (4 at 2.57 and 2 at 2.63 Å) [AuAs₆ octahedron, angles 84 to 96°]", "As1": "2 Ni at 2.43 Å, 1 As at 2.47 Å and 1 Au at 2.63 Å", "As2": "1 Ni at 2.37 Å, 1 As at 2.43 Å and 2 Au at 2.57 Å"}, "lowest_mixture_of_other_formulas": [{"formula": "NiAs2", "space_group": "Pnnm", "share_of_atoms": 0.5, "formation_energy_eV_per_atom": -0.28, "structure_is_from": "the Materials Project"}, {"formula": "Au2As3", "space_group": "C2/m", "share_of_atoms": 0.417, "formation_energy_eV_per_atom": -0.048, "structure_is_by_analogy": true}, {"formula": "As", "share_of_atoms": 0.083}], "energy_above_that_mixture_meV_per_atom": 30}, "notes_on_the_results": {"notes": ["Through its 6 As, Ni shares corners with 4 Ni (Ni–As–Ni 121°) and 8 Au. Through its 6 As, Au shares corners with 8 Ni and 4 Au (Au–As–Au 111°).", "The relaxed crystal is itself among the listed phases, one built by analogy with a form of NiAuSb₄.", "No lower state came from starting with parallel or opposed spins."]}, "run_times": {"relaxation_and_ground_state": ["The learned potential PET-OMat, first guess at the structure, which DFT may not use (12 atoms): 18 s on 4 vCPUs (Intel Xeon).", "Our DFT code, r²SCAN single point, 3 runs (12 atoms): from 15 s (144 k-points, light settings) to 19 s (48 k-points, spin-polarised) on 4 vCPUs (AMD EPYC), summing to 51 s.", "Our DFT code, r²SCAN single point, 9 runs: from 11 s (12 atoms, 150 k-points, spin-polarised, light settings) to 34 s (24 atoms, 75 k-points, spin-polarised, light settings) on 16 vCPUs (AMD EPYC), summing to 2.9 min.", "Our DFT code, r²SCAN relaxation (12 atoms, 200 k-points, 5 steps): 17 s on 16 vCPUs (AMD EPYC).", "Our DFT code, r²SCAN single point with band energies (12 atoms, 200 k-points, bands at 311 k-points): 19 s on 16 vCPUs (AMD EPYC).", "Our DFT code, r²SCAN single point with density of states (12 atoms, 90 k-points, 720-point k-mesh for the density of states): 12 s on 16 vCPUs (AMD EPYC).", "Our DFT code, r²SCAN+SOC single point with density of states (12 atoms, 90 k-points, 720-point k-mesh for the density of states): 77 s on 16 vCPUs (AMD EPYC).", "Together these used 85 vCPU-minutes."]}}